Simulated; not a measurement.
{"formula": "Cu2Al2TeSe3", "space_group": "C2", "property": "point defect", "of": {"defect": "Se vacancy", "site": ["Se", "4c", 0.25, 0.2647, 0.746]}, "method": {"name": "HSE06 supercell at one k-point, with the atoms held where r²SCAN left them after a search in PBEsol, and corrected for its size", "program": "VASP 6.6.1, with our DFT code for the band gap and the permittivities, and pydefect 0.10.1 for the correction", "known_error": "Seven anion vacancies' levels were 0.5 eV from measured ones on average."}, "notes": ["Only the nearest neighbours are listed, so longer bonds may be left out.", "The remaining notes are on the crystal's structure and ground state.", "r²SCAN puts Cu's and Ag's filled d levels too high, so such a compound's gap is typically 0.6 to 1.1 eV too narrow, and can close."], "caution": "Some of these results are doubtful; see the notes after them.", "values": {"host_band_gap_eV": 2.09, "stable_charges": [2, 0, -1, -2], "further_charges_may_be_stable": true, "transition_levels": [{"charges": "+2/0", "above_valence_band_eV": 0.48, "below_conduction_band_eV": 1.61}, {"charges": "0/-1", "above_valence_band_eV": 1.32, "below_conduction_band_eV": 0.77}, {"charges": "-1/-2", "above_valence_band_eV": 1.86, "below_conduction_band_eV": 0.23}]}, "structure": {"cell": {"a": 12.59, "b": 5.707, "c": 5.71, "beta": 116.33}, "sites": [["Cu", "4c", 0.1308, 0, 0.8678], ["Al", "4c", 0.1294, 0.5241, 0.3908], ["Te", "2a", 0, 0.2559, 0], ["Se", "2b", 0, 0.7636, 0.5], ["Se", "4c", 0.25, 0.2647, 0.746]], "relaxed_in": "r²SCAN", "starting_structure": "a calculated one from the Open Quantum Materials Database"}, "ground_state": {"method": "r²SCAN", "program": "our DFT code", "energy_above_hull_meV_per_atom": 16, "magnetic_order": "none"}, "notes_on_the_results": {"notes": ["Charges from +2 to −4 were calculated, in a supercell of 48 atoms whose images lie 10.7 Å apart. There, at one mean-value k-point, away from Γ, VASP relaxed 21 defect structures with PBEsol, and then, with r²SCAN, the best at each charge that the defect held. A relaxation stops, often at its first step in the second functional, once it is predicted to gain under 4 meV more in the first or 8 meV in the second, and that gain is counted. One that runs out of steps may have up to 50 meV left. The size correction (after Kumagai and Oba) uses a static permittivity of 9.1 to 9.6 by axis. Of two sites it is on the one that is lowest at a charge of +2, by 0.25 eV in PBEsol. Its other charges were started only there, and on another site its levels may differ.", "VASP then ran HSE06 on five of the defect's structures and on the perfect cell, with the atoms held. Those are the states that were stable in r²SCAN or might become so, and the hybrid hasn't tested any other charge. The valence-band top is the perfect cell's highest level, moved by r²SCAN's step from its k-point to the true top, and the gap of 2.1 eV is HSE06's by our DFT code. These values leave out spin–orbit coupling, which narrows the ground state's gap by 0.04 eV.", "As the Fermi level rises through the gap, the defect's charge seems to go from +2 to 0, then −1, then −2. (+2/0) lies 0.48 eV above the valence-band top and 1.61 eV below the conduction-band bottom. It takes more than one electron at once (negative U), and there the charge +1 lies 0.75 eV higher. (0/−1) lies 1.32 eV above the valence-band top and 0.77 eV below the conduction-band bottom. (−1/−2) lies 1.86 eV above the valence-band top and 0.23 eV below the conduction-band bottom.", "Counting from the valence-band top, the study from r²SCAN's energies, in the same gap, has (+2/0) at 0.47 eV; (0/−1) at 1.43 eV; (−1/−2) at 2.00 eV.", "At a charge of +2, one Al atom nearby moves 1.5 Å away from the site, and then has 2 Se at 2.37 to 2.41 Å, 1 Te at 2.60 Å and 1 Cu at 2.64 Å, while one other Al atom moves 1.5 Å away from the site. At a charge of 0, one Cu atom nearby moves 1.2 Å towards the site, and then has 1 Cu at 2.43 Å, 1 Te at 2.69 Å, 2 Al at 2.70 to 2.73 Å and 1 Se at 2.88 Å, while one other Cu atom moves 1.1 Å towards the site. At a charge of −1, with one unpaired electron and 71% of the atoms' spin on two Al, two Cu, one Te and one Se, one Cu atom nearby moves 1.5 Å towards the site, and then has 1 Cu at 2.36 Å, 2 Al at 2.49 to 2.60 Å and 1 Te at 2.67 Å, while one other Cu atom moves 1.3 Å towards the site. At a charge of −2, one Cu atom nearby moves 1.5 Å towards the site, and then has 1 Cu at 2.32 Å, 2 Al at 2.40 to 2.55 Å and 1 Te at 2.65 Å, while one other Cu atom moves 1.3 Å towards the site.", "That near the conduction-band bottom, and at so high a charge, (−1/−2) may not lie in the gap at all, given the error of the correction for the cell's size.", "The study in r²SCAN has these doubts, which the hybrid hasn't tested. A separate search, for the crystal's doping limits, found this defect lower, with a formation energy at the valence-band top of 5.57 eV at a charge of −2, though perhaps on another site. So a stable charge or a level may be missing or wrong here."]}, "run_times": {"this_property": ["Our DFT code, r²SCAN single point (8 atoms, 48 k-points): 7 s on 4 vCPUs (Intel Xeon 6975P-C).", "Our DFT code, HSE06 single point with band energies (8 atoms, 75 k-points, bands at 2 k-points): 97 s on 16 vCPUs (AMD EPYC).", "Our DFT code, r²SCAN single point with band energies (8 atoms, 5×5×5 k-mesh, bands at 4 k-points): 20 s on 4 vCPUs (AMD EPYC).", "Our DFT code, r²SCAN DFPT Γ-point phonons, permittivity and Born charges with their ground state (8 atoms, 128 k-points, further k-points of its own for the field's response): 79 s on 16 vCPUs (AMD EPYC).", "pydefect, finite-size charge corrections, 29 runs: 1 to 3 s each on 4 vCPUs, summing to 60 s.", "Its runs, timed or not, include those on the perfect crystal, and the semilocal search for the defect's structures."]}}